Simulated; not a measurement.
{"formula": "Cs3Y3ThTe8", "space_group": "R-3m", "property": "electric field gradients and quadrupole couplings", "method": {"name": "r²SCAN+rVV10", "program": "dft", "known_error": "In our tests on 74 crystals, 83 quadrupole couplings of various elements lay typically 10% from the measured ones, and within 25% four times in five, though small ones can be far off."}, "notes": ["The gradients are for atoms at rest. Vzz is the tensor's principal value of largest size. A coupling is the size of eQVzz/h, for the isotope's tabulated quadrupole moment Q (Stone, IAEA, INDC(NDS)-0833, 2021). A site's number counts its element's sites in the structure's order.", "Spin–orbit coupling is left out, which can move the gradients at and beside Th and Te. In our tests it moved some heavy elements' by next to nothing, and Bi's in Bi₂Se₃ by over half.", "We haven't compared a gradient at Th with measurement, so the known error doesn't cover it.", "The remaining notes are on the crystal's structure and ground state.", "The gap in r²SCAN+rVV10 is typically 20 to 30% too narrow, by our tests.", "With spin–orbit coupling a gap in r²SCAN+rVV10 is usually too narrow, so it needn't be nearer the real one than the gap without."], "caution": "Some of these results are doubtful; see the notes after them.", "values": {"sites": {"Cs": {"Vzz_1e21_V_per_m2": -8.96, "asymmetry": 0.59, "Vzz_axis": "along c", "isotope": "133Cs", "quadrupole_coupling_size_MHz": 0.743, "highest_NQR_line_MHz": 0.153}, "Y": {"Vzz_1e21_V_per_m2": -0.26, "asymmetry": 0.86}, "Th": {"Vzz_1e21_V_per_m2": 3.58, "asymmetry": 0.0, "isotope": "229Th", "quadrupole_coupling_size_MHz": 269, "highest_NQR_line_MHz": 80.7}, "Te1": {"Vzz_1e21_V_per_m2": -0.104, "asymmetry": 0.0}, "Te2": {"Vzz_1e21_V_per_m2": -3.3, "asymmetry": 0.01}}}, "structure": {"cell": {"a": 8.934, "c": 26.972}, "sites": [["Cs", "9d", 0.5, 0, 0.5], ["Y", "9e", 0.5, 0, 0], ["Th", "3a", 0, 0, 0], ["Te", "6c", 0, 0, 0.2699], ["Te", "18h", 0.1639, 0.8361, 0.6021]], "relaxed_in": "r²SCAN+rVV10", "starting_structure": "a calculated one from the Alexandria database"}, "ground_state": {"method": "r²SCAN+rVV10", "program": "dft", "energy_above_hull_meV_per_atom": 2, "magnetic_order": "none"}, "notes_on_the_results": {"notes": ["Where the asymmetry is near 1, Vzz's sign and axis say little."]}, "run_times": {"this_property": ["r²SCAN+rVV10 single point with electric field gradients (15 atoms, 108 k-points): 9 s on 16 vCPUs (AMD EPYC)."]}}